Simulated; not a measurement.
{"formula": "MgBe2As2", "space_group": "P-3m1", "property": "elastic stiffness", "method": {"name": "r²SCAN, from the stresses under strains of about 1% with the atoms relaxed, at 0 K", "program": "dft", "known_error": "In our tests of r²SCAN on semiconductors and insulators without moments, the bulk modulus was typically 6% from the measured one (167 crystals), and the shear modulus 4%, mostly too high (57)."}, "notes": ["The constants are the independent ones, in Voigt's notation, with x along a and y in the plane of a and b.", "The first three moduli are a polycrystal's, as Hill's means of Reuss's and Voigt's bounds, and they give the sound speeds and the Debye temperature. The hydrostatic bulk modulus is a single crystal's, in the limit of zero pressure. The minimum conductivity is Cahill's estimate of what vibrations alone would carry in the same solid fully disordered, at high temperature, and isn't the crystal's.", "An elastically stable crystal can still have unstable vibrations."], "values": {"bulk_modulus_GPa": 81.9, "shear_modulus_GPa": 52.5, "young_modulus_GPa": 130, "poisson_ratio": 0.24, "elastically_stable": true, "elastic_constants_GPa": {"C11": 180, "C12": 40.7, "C13": 32.9, "C33": 166, "C44": 34.4, "C14": 2.0}, "density_g_per_cm3": 4.02, "hydrostatic_bulk_modulus_GPa": 81.8, "bulk_modulus_bounds_GPa": [81.8, 82.1], "shear_modulus_bounds_GPa": [49.4, 55.7], "universal_anisotropy_index": 0.63, "bulk_over_shear_modulus": 1.56, "young_moduli_along_x_y_z_GPa": [167, 167, 156], "linear_compressibilities_along_x_y_z_per_TPa": [3.86, 3.86, 4.51], "longitudinal_sound_speed_km_per_s": 6.15, "transverse_sound_speed_km_per_s": 3.61, "mean_sound_speed_km_per_s": 4.01, "debye_temperature_K": 475, "minimum_lattice_thermal_conductivity_W_per_m_K": 1.2}, "structure": {"cell": {"a": 3.779, "c": 6.416}, "sites": [["Mg", "1a", 0, 0, 0], ["Be", "2d", "1/3", "2/3", 0.375], ["As", "2d", "1/3", "2/3", 0.7362]], "relaxed_in": "r²SCAN", "starting_structure": "a calculated one from the Materials Project"}, "ground_state": {"method": "r²SCAN", "program": "dft", "energy_above_hull_meV_per_atom": 0, "magnetic_order": "none"}, "notes_on_the_results": {"notes": ["The remaining notes are on the crystal's structure and ground state.", "At its size, the gap in r²SCAN is typically 20 to 40% too narrow, by our tests, and can be under half the real one."]}, "run_times": {"this_property": ["r²SCAN relaxation in a fixed cell for the elastic constants, 4 runs (5 atoms, 847 k-points): from 6 s (4 steps) to 11 s (3 steps) on 16 vCPUs, summing to 37 s."]}}